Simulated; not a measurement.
{"formula": "ZnTe", "space_group": "F-43m", "property": "sound speeds, the Debye temperature, and rough estimates of the thermal conductivity", "method": {"name": "Christoffel's equation for sound, starting from the crystal as relaxed in LDA", "program": "dft", "run_in": "LDA", "by_quantity": ["Debye temperature, longitudinal speed of sound, transverse speed of sound: LDA, from the elastic constants"], "in_general": "The elastic constants, from strained cells in the ground state's own method, give the speeds and the Debye temperature. Cahill's model gives the conductivity of a glass, and Slack's formula a rough one for the crystal, with no scattering calculated and the anharmonicity guessed from Poisson's ratio. In our test on 51 measured crystals, with r²SCAN's elastic constants, Slack's was typically off by a factor of 2.6, either way. The ground state's own program gives the stresses. Our own scripts fit the elastic constants to them, and apply the published formulas."}, "values": {"longitudinal_sound_speed_of_a_polycrystal_in_km/s": 3.9, "shear_sound_speed_of_a_polycrystal_in_km/s": 2.1, "Debye_mean_of_the_sound_speeds_in_km/s": 2.32, "highest_sound_speed_in_any_direction_in_km/s": 4.15, "lowest_sound_speed_in_any_direction_in_km/s": 1.69, "acoustic_impedance_of_a_polycrystal_in_MRayl": 23.2, "Debye_temperature_from_the_elastic_constants_in_K": 231, "least_lattice_thermal_conductivity_at_300_K_by_Cahill's_model_in_W/(m_K)": 0.48, "lattice_thermal_conductivity_at_300_K_by_Slack's_formula_in_W/(m_K)": 7.6}, "structure": {"cell": {"a": 5.996}, "sites": [["Zn", "4a", 0, 0, 0], ["Te", "4c", 0.25, 0.25, 0.25]], "relaxed_in": "LDA", "starting_structure": "a measured one from the Crystallography Open Database"}, "notes_on_the_results": {"notes": ["Sound, from the elastic constants by the DFT code's LDA: in a polycrystal 3.90 km/s lengthwise and 2.10 in shear, from a bulk modulus of 55.4 GPa, a shear modulus of 26.2 GPa and a density of 5.95 g/cm³. Its acoustic impedance is 23.2 MRayl.", "The three waves' speeds in km/s are 3.62, 2.43 and 2.43 along a. Over all directions they range from 1.69 to 4.15.", "Debye temperature: 231 K, from a mean speed of 2.32 km/s, which is over the single crystal's directions and weights the slowest waves most.", "Cahill's model gives 0.48 W/(m K) at 300 K for the conductivity that its lattice would have as a glass, which is roughly the least that it could have.", "Slack's formula gives 7.6 W/(m K) at 300 K, for 2 atoms in the primitive cell and a Grüneisen parameter of 1.74, which is only guessed from Poisson's ratio, 0.30. No scattering of phonons was calculated."]}, "run_times": {"this_calculation": ["LDA relaxation in a fixed cell for the elastic constants, 2 runs (2 atoms, 7×7×7 k-mesh, 3 steps): 4 s each on 4 vCPUs (Intel Xeon)."]}}